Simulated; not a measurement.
{"formula": "Ba4InSbO8", "space_group": "Cmmm", "property": "Seebeck coefficient against doping and temperature", "of": {"carriers": "holes"}, "method": {"name": "Boltzmann equation at a constant relaxation time, on r²SCAN's bands with spin–orbit coupling", "program": "The DFT code and BoltzTraP2 26.3.1", "known_error": "In our only tests with gaps over 1 eV in r²SCAN, on three oxides and TiCoSb, whose gaps reach 2.2 eV, it fell short of all 14 measured coefficients, typically by a third."}, "notes": ["BoltzTraP2 interpolated the bands from 164 k-points that symmetry leaves distinct, and misses further points near the edges by about 2 meV.", "Each mass is that of one parabolic band with as many holes and the same conductivity or Seebeck coefficient.", "The values without an axis are for grains of all orientations side by side.", "While one sign of carrier conducts, the coefficient depends on how the relaxation time changes with energy, and not on its length. The second set of values has scattering in proportion to the density of states, which in doped crystals missed measurements by more, nearly always falling short, and sometimes had the wrong sign.", "Doping only moves the Fermi level in the static crystal's bands, which is crude at 10²¹ per cm³. Phonon drag and polarons are left out, and whether the crystal can be so doped or so heated isn't calculated.", "The remaining notes are on the crystal's structure and ground state.", "The gap in r²SCAN is typically 20 to 30% too narrow, by our tests."], "caution": "Some of these results are doubtful; see the notes after them.", "values": {"net_doping_per_cm3": [1e+18, 1e+19, 1e+20, 1e+21], "seebeck_coefficient_microvolt_per_K": {"300 K": [723, 525, 328, 140], "600 K": [804, 606, 408, 214], "900 K": [855, 657, 458, 263]}, "seebeck_coefficient_with_scattering_by_density_of_states_microvolt_per_K": {"300 K": [656, 458, 264, 85], "600 K": [750, 551, 353, 161], "900 K": [809, 610, 412, 218]}, "seebeck_coefficient_by_axis_microvolt_per_K": {"a": {"300 K": [713, 515, 318, 130], "600 K": [797, 598, 400, 207], "900 K": [852, 653, 455, 260]}, "b": {"300 K": [727, 529, 333, 149], "600 K": [815, 617, 419, 226], "900 K": [861, 663, 464, 268]}, "c": {"300 K": [735, 537, 339, 148], "600 K": [806, 607, 409, 213], "900 K": [854, 656, 458, 262]}}, "conductivity_over_relaxation_time_1e18_per_ohm_m_s": {"300 K": [0.01, 0.1, 1.0, 8.6], "600 K": [0.006, 0.06, 0.59, 5.3], "900 K": [0.0041, 0.041, 0.41, 3.9]}, "conductivity_over_relaxation_time_by_axis_1e18_per_ohm_m_s": {"a": {"300 K": [0.015, 0.15, 1.4, 12], "600 K": [0.0079, 0.079, 0.78, 6.9], "900 K": [0.0054, 0.053, 0.53, 4.9]}, "b": {"300 K": [0.0067, 0.067, 0.65, 5.7], "600 K": [0.0041, 0.041, 0.41, 3.8], "900 K": [0.003, 0.03, 0.3, 2.8]}, "c": {"300 K": [0.0095, 0.095, 0.94, 8.4], "600 K": [0.0059, 0.058, 0.58, 5.3], "900 K": [0.004, 0.04, 0.4, 3.8]}}, "fermi_level_below_the_valence_band_top_eV": {"300 K": [-0.16, -0.1, -0.03, 0.04], "600 K": [-0.38, -0.26, -0.14, -0.02], "900 K": [-0.63, -0.45, -0.27, -0.09]}, "conductivity_mass_in_electron_masses": {"300 K": [2.7, 2.7, 2.8, 3.3], "600 K": [4.7, 4.7, 4.8, 5.3], "900 K": [6.8, 6.8, 6.9, 7.3]}, "seebeck_mass_in_electron_masses": {"300 K": [5.9, 5.9, 5.9, 5.5], "600 K": [5.5, 5.5, 5.5, 5.4], "900 K": [5.5, 5.5, 5.5, 5.4]}, "highest_power_factor_over_relaxation_time_1e10_W_per_m_K2_s": {"300 K": 18, "600 K": 24, "900 K": 27}, "doping_at_that_power_factor_per_cm3": {"300 K": 6e+20, "600 K": 1e+21, "900 K": 1e+21}, "seebeck_coefficient_at_that_power_factor_microvolt_per_K": {"300 K": 179, "600 K": 214, "900 K": 263}, "gap_of_these_bands_eV": 3.36}, "structure": {"cell": {"a": 5.903, "b": 13.291, "c": 5.919}, "sites": [["Ba", "4i", 0, 0.3538, 0], ["Ba", "4j", 0, 0.1457, 0.5], ["In", "2a", 0, 0, 0], ["Sb", "2c", 0.5, 0, 0.5], ["O", "4i", 0, 0.1598, 0], ["O", "4j", 0, 0.348, 0.5], ["O", "8o", 0.2608, 0, 0.2641]], "relaxed_in": "r²SCAN", "starting_structure": "a calculated one from the Materials Project"}, "ground_state": {"method": "r²SCAN", "program": "dft", "energy_above_hull_meV_per_atom": 0, "magnetic_order": "none"}, "notes_on_the_results": {"notes": ["The bands have a gap of 3.36 eV, against a gap of 3.36 eV without spin–orbit coupling.", "Within 0.3 eV of their top, the valence bands have maxima at the zone-boundary point k = (0, 1, 0) (one valley), at a point near k = (0.58, 0, 0.5) (2 valleys), at Γ (one valley, 0.02 eV lower), at a point near k = (0.42, 0, 0.4) (4 valleys, 0.12 eV lower) and further off at other points. Here k is in the reciprocal axes of the conventional cell. Valleys with a barrier of under 15 meV between them count as one.", "The highest power factor is sought among the dopings of 10¹⁷ to 10²¹ per cm³ that give the coefficient the carriers' own sign, and leave the Fermi level within 0.5 eV of the gap. At 600 and 900 K it is still rising at one of those limits."]}, "run_times": {"this_property": ["r²SCAN+SOC single point with band energies, 3 runs (14 atoms, 36 k-points): from 12 s (bands at 25 k-points) to 32 s (bands at 133 k-points) on 16 vCPUs (AMD EPYC), summing to 64 s.", "BoltzTraP2, band interpolation and Boltzmann transport (14 atoms, 14 bands, 164 irreducible k-points): 5 s on 4 vCPUs (AMD EPYC).", "BoltzTraP2, band interpolation and search for valleys (14 atoms, 14 bands, 164 irreducible k-points): 3 s on 4 vCPUs (AMD EPYC).", "Together these used 18 vCPU-minutes."]}}